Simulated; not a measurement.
{"formula": "LuSi", "space_group": "Cmcm", "property": "Bader charges", "method": {"name": "r²SCAN, with Bader's analysis of the density", "program": "our DFT code", "known_error": "In our tests on over 100 crystals, our DFT code's and VASP's mean charges of an element differed by 0.01 e in the median, and by about 0.3 e at most, in perchlorates, where our DFT code's match a calculation with all the electrons."}, "notes": ["A Bader charge is not an oxidation state: in a salt it's usually smaller, and in an alloy it also counts how the atoms share the space.", "Our own script averages the atoms' charges, and gives any maximum of the density on a bond between two like atoms of a non-metal or metalloid to those atoms.", "Electrons between the atoms, as in an electride, count as an atom's unless the density has a maximum there."], "structure": {"cell": {"a": 4.135, "b": 10.231, "c": 3.75}, "sites": [["Lu", "4c", 0, 0.1403, 0.25], ["Si", "4c", 0, 0.4213, 0.25]], "relaxed_in": "r²SCAN", "starting_structure": "a calculated one from the Materials Project"}, "values": {"mean_charges_e": {"Lu": 1.46, "Si": -1.46}, "mean_basin_volumes_Å3": {"Lu": 15.6, "Si": 24.0}}, "ground_state": {"method": "r²SCAN", "program": "our DFT code", "energy_above_hull_meV_per_atom": 0, "magnetic_order": "none"}, "run_times": {"this_property": ["Our DFT code, r²SCAN single point with Bader charges (4 atoms, 2,646 k-points): 26 s on 4 vCPUs (AMD EPYC)."]}}